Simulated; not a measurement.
{"property": "migration barrier of a dopant or an impurity", "host": "Al2O3", "host_structure": "corundum", "guest": "C", "defect": "interstitial C", "charge": 4, "unpaired_electrons": 0, "choice_of_charge": "A rough first look in r²SCAN tried the charges +4, +2, 0 and −2. This one was taken as the lowest of those over part of the gap. It needn't be the stable one at a given Fermi level.", "definition": "The highest point of the lowest path that was found on which the guest can travel without end in at least one direction, counted from the defect's lowest form (a form is a relaxed local minimum), at a fixed charge and spin. As for diffusion in equilibrium, the path needn't pass through that form, though a guest that starts there has to get out of it first. The guest may take a host atom's site while that atom stays beside it (within 3.3 Å for the lowest form, unless the path has a lower one, and about 4.7 Å on the way, or 0.3 Å more in the larger cell). It leaves out the energy to form the defect, and any trapping at others.", "method": "Plane-wave PAW DFT in our DFT code, on the host's r²SCAN lattice, with the supercell fixed and all atoms free. Forms were relaxed from many starts and joined by climbing-image elastic bands, in r²SCAN at 420 eV, in 80 sites with one mean-value k-point. The search then went on from its low forms and hops in 270 sites with the Γ point. In all it took 136 relaxations and 127 bands in r²SCAN. r²SCAN's barrier is from single points on the deciding structures, at 520 eV with one mean-value k-point. HSE06's adds to each of those the change from r²SCAN to HSE06 in the 80-site cell, where both relaxed the forms and the bands. HSE06 had no search of its own. The barrier has no spin polarisation. Single points at 420 eV, with the searches' k-points, then tested the lowest form and the highest saddle against r²SCAN's triplet and, if that lay under 2.5 eV above, against a start with opposite spins. Warnings about magnetism can come from those. A charged cell has a uniform background, and no correction, which would nearly cancel in a barrier. There is no zero-point, thermal, spin–orbit or added dispersion term.", "known_errors": "Against measured barriers of interstitials, r²SCAN missed 13 in covalent semiconductors, mostly silicon, by 0.11 eV on average (at worst 0.75 too low); 5 of H, Li and He in TiO₂, SnO₂ and In₂O₃ by 0.42 eV on average (at worst 1.15 too low); and 10 loosely measured ones, most in nitrides, by 0.43 eV on average (at worst 1.15 too low). HSE06 did about as well. None was of a halogen or in HfO₂, ZrO₂ or Al₂O₃, and a measured barrier can include trapping or be along a harder direction. The search can miss a lower form or path. A second one, with other random starts and twice the effort, moved 3 of 97 barriers by over 0.1 eV. VASP, on the same structures, came within 0.02 eV of 18 r²SCAN barriers of closed-shell defects in hosts with a gap, on average, and 0.11 at worst.", "doubts": ["Some of these results are doubtful; see the notes after them."], "migration_barrier_eV": {"r2SCAN": 4.06, "HSE06": 4.09}, "r2SCAN_barrier_is_for_travel": "in all three dimensions", "directions": {"about": "These are r²SCAN's as relaxed, and those by extent count from form A. Directions and planes are in the conventional cell, and stand for their equivalents, which together may span more dimensions than one path does. All but the lowest had a lighter search, and so are upper bounds.", "r2SCAN_barriers_by_extent_of_travel_eV": {"in all three dimensions": 4.06}}, "path": {"about": "Structures and energies here are r²SCAN's as relaxed, before the final single points, and energies count from form A. A letter stands for all of a form's copies by symmetry, and a hop may be taken either way. Up to five of the lowest forms are listed, with those on the path. Other atoms than those named may lie well off their sites.", "forms": {"A": {"r2SCAN_energy_eV": 0.0, "is": "C between the sites, with a displaced Al atom 2.9 Å from it. Nearest to the guest are 3 O at 1.29 Å."}, "B": {"r2SCAN_energy_eV": 2.81, "is": "C between the sites, with a displaced Al atom 2.6 Å from it. Nearest to the guest are 3 O at 1.27 to 1.30 Å."}, "C": {"r2SCAN_energy_eV": 3.06, "is": "C between the sites. Nearest to the guest are 4 O at 1.36 to 1.46 Å."}, "D": {"r2SCAN_energy_eV": 3.47, "is": "C between the sites. Nearest to the guest are 3 O at 1.27 to 1.29 Å."}, "E": {"r2SCAN_energy_eV": 3.5, "is": "C between the sites. Nearest to the guest are 4 O at 1.37 to 1.43 Å."}, "F": {"r2SCAN_energy_eV": 3.68, "is": "C between the sites. Nearest to the guest are 4 O at 1.39 to 1.43 Å."}}, "hops": [{"hop": 1, "between": ["A", "B"], "largest_moves": "Al by 1.4 Å and C by 1.2 Å", "r2SCAN_energies_along_it_eV": [0.0, 1.26, 3.4, 3.51, 3.14, 2.81]}, {"hop": 2, "between": ["B", "C"], "largest_moves": "O by 0.5 Å and C by 0.5 Å", "r2SCAN_energies_along_it_eV": [2.81, 2.97, 3.17, 3.12, 3.06]}, {"hop": 3, "between": ["E", "C"], "largest_moves": "Al by 1.4 Å", "r2SCAN_energies_along_it_eV": [3.5, 4.02, 3.78, 3.28, 3.06]}, {"hop": 4, "between": ["D", "E"], "largest_moves": "C by 0.5 Å", "r2SCAN_energies_along_it_eV": [3.47, 3.59, 3.74, 3.61, 3.5]}, {"hop": 5, "between": ["F", "D"], "largest_moves": "O by 0.7 Å and C by 0.5 Å", "r2SCAN_energies_along_it_eV": [3.68, 3.97, 3.82, 3.55, 3.47]}, {"hop": 6, "between": ["F", "D"], "largest_moves": "O by 0.7 Å and C by 0.6 Å", "r2SCAN_energies_along_it_eV": [3.68, 4.06, 3.86, 3.55, 3.47], "is_the_highest": true}], "a_sequence_of_hops_that_repeats": [1, 2, 3, 4, 5, 6, 4, 3, 2, 1], "at_the_highest_saddle": "Nearest to the guest are 3 O at 1.32 to 1.33 Å and 1 O at 1.92 Å."}, "r2SCAN_as_relaxed_by_sites_in_the_supercell_eV": {"80": 3.47, "270": 4.06, "80, for the larger cell's form and saddle": 3.41}, "structures": {"about": "The cells are the host's r²SCAN ones. The atoms are those within 4.5 Å of the guest, in Å from it, as r²SCAN relaxed them. The saddle needn't lie beside the lowest form.", "space_group": "R-3c (167)", "conventional_cell_ang": [[4.759, 0.0, 0.0], [-2.379, 4.121, 0.0], [0.0, 0.0, 12.995]], "supercell_ang": [[-7.138, -12.364, 0.0], [-7.138, 12.364, 0.0], [0.0, -8.242, -12.995]], "lowest_form": ["C 0.00 0.00 0.00", "O 1.29 0.00 0.00", "O -0.64 1.12 0.00", "O -0.64 -1.12 0.00", "O 0.76 -1.49 -2.23", "O -1.67 0.09 -2.23", "O 0.91 1.41 -2.23", "O 0.76 1.49 2.23", "O 0.91 -1.41 2.23", "O -1.67 -0.09 2.23", "Al 2.36 1.42 -0.91", "Al 0.05 -2.76 -0.91", "Al -2.41 1.34 -0.91", "Al 2.36 -1.42 0.91", "Al 0.05 2.76 0.91", "Al -2.41 -1.34 0.91", "Al 0.00 0.00 -2.92", "Al 0.00 0.00 2.92", "O 1.63 2.83 0.00", "O 1.63 -2.83 0.00", "O -3.27 0.00 0.00", "O 3.07 0.12 -2.16", "O -1.43 -2.72 -2.16", "O -1.64 2.60 -2.16", "O 3.07 -0.12 2.16", "O -1.43 2.72 2.16", "O -1.64 -2.60 2.16", "Al 2.45 -1.41 -3.00", "Al 2.45 1.41 3.00", "Al -2.45 -1.41 -3.00", "Al 0.00 2.83 -3.00", "Al 0.00 -2.83 3.00", "Al -2.45 1.41 3.00", "O 3.97 -1.26 0.00", "O -0.90 -4.07 0.00", "O 3.97 1.26 0.00", "O -0.90 4.07 0.00", "O -3.08 -2.81 0.00", "O -3.08 2.81 0.00"], "highest_saddle": ["C 0.00 0.00 0.00", "O -0.13 -1.12 -0.70", "O 0.18 1.05 -0.80", "O 0.80 -0.17 1.05", "O -1.35 0.96 0.96", "Al -0.91 -0.15 -2.12", "Al 1.98 1.32 -0.12", "Al -0.85 -0.24 2.27", "Al 1.86 -1.69 0.39", "O 2.40 -0.30 -0.94", "O -1.50 -1.68 1.29", "O -2.41 -0.24 -1.07", "Al -0.67 2.67 0.38", "O 1.00 2.42 1.18", "Al -0.82 -3.00 0.01", "O 0.71 -0.18 -3.11", "O 0.74 -2.88 1.17", "Al -3.11 1.20 -0.18", "Al 1.79 -1.51 -2.43", "Al 1.70 1.32 2.64", "O -2.07 2.54 -0.98", "O 0.02 1.08 3.34", "Al -3.13 -1.54 0.37", "O 3.15 1.22 1.22", "O 0.00 -1.43 3.39", "O -1.43 1.18 -3.18", "Al -0.77 2.73 -2.42", "O 2.35 -2.75 -0.99", "O -2.35 -2.77 -0.95", "O -1.50 -1.43 -3.20", "O 2.65 2.65 -0.99", "O 0.04 3.78 -0.97", "O 3.38 -1.63 1.22", "O -3.78 -0.03 1.21", "Al -0.74 -2.95 2.61", "O -2.23 -0.12 3.41", "O 2.54 -0.15 3.30", "O 0.92 2.66 -3.08", "Al -3.17 -1.55 -2.31", "Al -3.22 1.22 2.61", "O 0.90 -2.94 -3.08", "O 0.01 -4.33 -0.94", "O -1.43 4.06 1.20", "Al 1.68 1.22 -3.98"]}, "notes_on_the_results": {"doubts": ["r²SCAN's barrier changed by +0.65 eV from the smaller supercell to the larger, so it may not be converged in the cell's size."]}, "warnings_in_any_run_including_those_set_aside": {"cutoff_below_recommended": "The cutoff of 420 eV is below the recommended 500 eV.", "neb_end_point": "The first end point is at least 0.186 eV higher than another geometry on the same side of the energy maximum, so the barrier from this end point is underestimated.", "lost_moment": "An atom or the cell lost its initial magnetic moment."}, "run_times": ["a first look at one charge, with several r²SCAN relaxations side by side, in our DFT code (81 atoms): 154 s on 16 vCPUs (AMD EPYC).", "a stretch of the search, which is many r²SCAN relaxations and elastic bands, in our DFT code, 3 runs (81 to 271 atoms): 848 to 2,863 s each on 16 vCPUs (AMD EPYC).", "r²SCAN single point, in our DFT code, 2 runs (81 atoms): 11 to 15 s each on 16 vCPUs (AMD EPYC).", "r²SCAN single point, at the higher cutoff and on the finer mesh, in our DFT code, 4 runs (271 atoms): 38 to 110 s each on 16 vCPUs (AMD EPYC, Intel Xeon).", "relaxations in r²SCAN and then in HSE06, in our DFT code (81 atoms): 42 s on 16 vCPUs (AMD EPYC).", "elastic bands in r²SCAN and then in HSE06, with their ends' relaxations, in our DFT code, 3 runs (81 atoms): 134 to 168 s each on 16 vCPUs (AMD EPYC).", "HSE06 single point, in our DFT code (81 atoms): 27 s on 16 vCPUs (AMD EPYC).", "r²SCAN single points that test a closed shell against spin-polarised states, in our DFT code, 3 runs (81 to 271 atoms): 33 to 100 s each on 16 vCPUs (AMD EPYC)."]}